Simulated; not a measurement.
{"formula": "GdCoIn5", "space_group": "P4/mmm", "property": "orbital make-up of the electronic states", "method": {"name": "r²SCAN, with Löwdin's projections of the states", "program": "our DFT code", "known_error": "In our tests on 61 crystals, our DFT code and VASP agreed within 0.05 eV on a centre and 1 point on a share nine times in ten, but another choice of orbitals often changes a share by 10 to 60% of itself, and typically moves a centre by 0.1 eV, or by 0.3 for an early metal's d and 0.7 for a metal's p."}, "notes": ["Our DFT code projects the states on free atoms' orbitals, made orthogonal by Löwdin's method, and our own script averages over energy, so counts and shares are approximate.", "A shell's centre is the mean energy of the middle 80% of its filled states, over all its element's atoms, and its marks are the means around their 10% and 90% points. Its count includes its share of the bonds, so a formally empty shell has one too.", "r²SCAN puts Gd's filled 4f states about 3 eV too high, and its empty ones too low.", "Energies are from the Fermi level, and states are counted down to −12 eV, or −17 for Gd 5d, In 5s and In 5p. A shell may have gaps between its marks, so its centre is a mean and needn't be a level. Weight in a distant band can pull a mark far out, and the centre too.", "Densities of states are of both spins, and are converged to about 5%, except beside narrow peaks and in dips. Those at the Fermi level are averaged over about 0.1 eV, so beside a steep edge they take in its tail.", "The rest of the states lies in shells that aren't named, such as most elements' outer s, or in no orbital, as between the atoms. Most metals' empty p shells aren't projected on, so their neighbours' counts and shares take in part of that weight.", "The d shell of Gd is wide enough to take in part of the neighbours' states, so its weight in the filled states and at the Fermi level can be too high.", "These states are calculated without spin–orbit coupling, which would split Gd 4f and In 5p.", "The remaining notes are on the crystal's structure and ground state.", "r²SCAN puts the magnetic metals Cr, Fe and Co too low in energy beside many of their compounds, so one that has been made can seem unstable, most of all where that element is among its competing phases.", "r²SCAN can choose the wrong magnetic order in a metal."], "values": {"filled_shells": {"Gd 5d": {"electrons_per_atom": 2.5, "centre_eV": -2.46, "lower_mark_eV": -6.3, "upper_mark_eV": -0.6}, "Gd 4f": {"electrons_per_atom": 7.0, "centre_eV": -5.6, "lower_mark_eV": -5.6, "upper_mark_eV": -5.6}, "Co 3d": {"electrons_per_atom": 8.0, "centre_eV": -1.37, "lower_mark_eV": -2.5, "upper_mark_eV": -0.6}, "In 5s": {"electrons_per_atom": 1.1, "centre_eV": -5.8, "lower_mark_eV": -8.8, "upper_mark_eV": -2.5}, "In 5p": {"electrons_per_atom": 2.0, "centre_eV": -3.33, "lower_mark_eV": -7.5, "upper_mark_eV": -0.9}}, "states_at_the_fermi_level_per_eV_per_atom": 0.33, "mean_states_per_eV_per_atom_in_ranges_from_the_fermi_level": {"−1.5 to 0 eV": 0.76, "−0.3 to 0 eV": 0.35, "0 to 0.3 eV": 0.37, "0 to 1.5 eV": 0.7}, "shares_at_the_fermi_level_percent": {"In 5p": 40, "Co 3d": 29, "Gd 5d": 15, "In 5s": 9, "Gd 4f": 3, "the rest": 3}, "states_at_the_fermi_level_per_eV_per_atom_of_its_element": {"Gd 5d": 0.36, "Gd 4f": 0.074, "Co 3d": 0.68, "In 5s": 0.043, "In 5p": 0.18}}, "structure": {"cell": {"a": 4.556, "c": 7.48}, "sites": [["Gd", "1a", 0, 0, 0], ["Co", "1b", 0, 0, 0.5], ["In", "1c", 0.5, 0.5, 0], ["In", "4i", 0, 0.5, 0.3084]], "relaxed_in": "r²SCAN", "starting_structure": "a calculated one from the Open Quantum Materials Database"}, "ground_state": {"method": "r²SCAN", "program": "our DFT code", "energy_above_hull_meV_per_atom": 2, "magnetic_order": "antiferromagnetic"}, "notes_on_the_results": {"notes": ["Within 1.5 eV of the Fermi level the density of states, per eV and atom and averaged over about 0.1 eV, is highest (3.39) at the upper end of that range. Within 1.5 eV of the Fermi level it is lowest (0.33) at +0.05 eV."]}, "run_times": {"this_property": ["Our DFT code, r²SCAN single point with density of states (14 atoms, 160 k-points, 1,080-point k-mesh for the density of states, spin-polarised): 72 s on 16 vCPUs (AMD EPYC)."]}}